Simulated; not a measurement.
{"material": "amorphous Ge₂₂Sb₅Te₄₉Se₂₄", "nominal_atomic_percent": {"Ge": 22.0, "Sb": 5.0, "Se": 24.0, "Te": 49.0}, "how_its_cells_were_made": "A learned potential (a NEP) cooled 6 melts of about 100 atoms (starting temperature 1200 K) at 0.7 K/ps, under 0.3 GPa, and another, PET-MAD, annealed them. VASP, in r²SCAN+rVV10 without spin, then relaxed each glass's atoms and volume at 0 K. The melts were cooled under a load, which was chosen to bring six trial glasses near their measured densities. So fast a quench leaves more disorder than a real glass has, and the composition may really crystallise or unmix.", "cells": 6, "density": {"method": "The volume that VASP's r²SCAN+rVV10 gave after the learned potential's quench.", "known_error": "It was about 4% under the measured density in 32 chalcogenide glasses and films.", "g_per_cm3": 5.11}, "thermal_conductivity": {"method": "Calculated by the harmonic theory of Allen and Feldman, in r²SCAN+rVV10 without spin, by our plane-wave PAW DFT code. That relaxed each cell's atoms again at its volume, to 0.003 eV/Å, and found its force constants by perturbation theory, at 300 eV and Γ. They were interpolated to 4×4×4 wavevectors, with the long-ranged forces of the Born charges. Those forces are left out in cells 3 and 6, where the filled and empty levels at that k-point, which may be a defect's, lie within 0.5 eV, and the levels there are smeared by 0.05 eV. A mode's diffusivity sums its couplings to the others by the heat flux, and we gave that sum's delta function a Gaussian's standard deviation of 0.3 to 0.32 meV, which is four spacings of the lower half of the modes. The modes have Bose–Einstein statistics, and the structure is frozen at every temperature. Anharmonicity, the long free paths of sound waves, any electrons' heat and a film's interfaces are left out.", "known_error": "It usually reads low, and it failed its check on changes. For about 35 chalcogenide glasses and films at room temperature, it gave a median of about 0.75 of the measured value, and 0.6 to 1.15 for eight in ten. Most bulk selenides read about 0.7, as did Ge₂Sb₂Te₅, the best-measured film, while one laboratory's films and two Te-rich glasses mostly read high. It followed the changes among bulk Ge–Ga–Se glasses, but among like tellurides it did worse than assuming none. Other temperatures are unchecked, and many such glasses soften or crystallise below 600 K.", "numerical_tests": "In tests on about ten chalcogenide cells, another k-point moved the value at 300 K by up to 4%, and the recommended 500 eV by about 1% at most. Leaving out the Born charges' forces lowered it by 2 to 6%. VASP's force constants, with our own sum, gave 7% more in one cell. Twice the atoms moved GeSe₂'s by −1 ± 3%.", "at_300_k_w_per_m_k": 0.123, "its_standard_error_over_the_cells": 0.001, "by_cell_at_300_k_w_per_m_k": {"1": 0.124, "2": 0.122, "3": 0.128, "4": 0.123, "5": 0.119, "6": 0.12}, "thermal_diffusivity_at_300_k_mm2_per_s": 0.104, "by_temperature_w_per_m_k": {"100 K": 0.116, "150 K": 0.12, "200 K": 0.122, "250 K": 0.122, "300 K": 0.123, "400 K": 0.123, "500 K": 0.124, "600 K": 0.124}}, "minimum_thermal_conductivity": {"method": "Cahill and Pohl's formula, for comparison, with the speeds of sound from Voigt's averages of VASP's r²SCAN+rVV10 elastic constants. For those a learned potential proposed how the ions follow a strain.", "known_error": "It reads high. For about 35 chalcogenides, the value at 300 K was a median 1.3 times the measured one, and 1.1 to 2.1 for eight in ten. Such cells' Young's moduli average about 14% under the measured ones, so the speeds are probably a little low.", "longitudinal_and_transverse_speeds_km_per_s": [2.15, 1.16], "at_300_k_w_per_m_k": 0.24, "at_high_temperature_w_per_m_k": 0.24}, "thermodynamics": {"method": "Our harmonic sums over the same r²SCAN+rVV10 modes of our DFT code, at constant volume.", "known_error": "They weren't checked against measurements. They leave out anharmonicity, expansion, the glass transition and the configurational entropy.", "heat_capacity_j_per_g_k": {"100 K": 0.184, "150 K": 0.21, "200 K": 0.222, "250 K": 0.228, "300 K": 0.232, "400 K": 0.236, "500 K": 0.238, "600 K": 0.239}, "vibrational_entropy_at_300_k_j_per_k_and_mole_of_atoms": 46.0, "zero_point_energy_mev_per_atom": 22.0}, "vibrations": {"method": "Our sums over the same harmonic r²SCAN+rVV10 modes and Allen–Feldman diffusivities of our DFT code, with the cells pooled. A participation ratio is 1 where all atoms share a mode's energy equally.", "known_error": "They weren't checked against measurements. In four cells of various glasses, VASP's wavenumbers agreed within about 5 cm⁻¹ (root mean square). So small a cell describes the lowest band poorly, and overstates a localised mode's participation ratio.", "columns": ["per cent of the modes", "their mean diffusivity in mm²/s", "per cent of the conductivity at 300 K", "their mean participation ratio at Γ", "per cent of the infrared intensity at Γ, by the Born charges of cells 1, 2, 4 and 5"], "by_wavenumber_per_cm": {"0 to 20": [3.6, 0.414, 14.8, 0.37, 0.6], "20 to 40": [11.3, 0.245, 27.7, 0.43, 2.3], "40 to 60": [13.8, 0.174, 24.0, 0.44, 4.7], "60 to 80": [13.9, 0.126, 17.3, 0.43, 6.2], "80 to 100": [10.4, 0.075, 7.7, 0.35, 7.0], "100 to 120": [5.7, 0.044, 2.4, 0.21, 5.1], "120 to 140": [5.1, 0.028, 1.4, 0.14, 8.9], "140 to 160": [6.3, 0.022, 1.3, 0.13, 6.0], "160 to 180": [6.6, 0.016, 1.0, 0.1, 7.7], "180 to 200": [3.5, 0.012, 0.4, 0.08, 6.3], "200 to 220": [4.8, 0.012, 0.5, 0.07, 9.4], "220 to 240": [4.6, 0.011, 0.5, 0.08, 9.6], "240 to 260": [4.2, 0.012, 0.5, 0.08, 12.2], "260 to 280": [3.6, 0.011, 0.3, 0.07, 8.1], "280 to 300": [2.4, 0.007, 0.1, 0.06, 5.5], "300 to 320": [0.3, 0.001, 0.0, 0.03, 0.4]}}, "dielectric_response": {"method": "Perturbation theory in r²SCAN+rVV10 by our DFT code, on one shifted k-point, with the ions' part from the harmonic modes at Γ. One soft mode can dominate that part in a cell, so these are medians over cells 1, 2, 4 and 5.", "known_error": "These weren't checked against measurements, and defect levels in a quenched cell's gap can inflate them. In 99 chalcogenide cells the electronic constant was a median 6% above that of a method in VASP, and the static one 9%. In cells 1, 2, 4 and 5, the program warned that the k-points may be too few for this response.", "electronic_dielectric_constant": 12.1, "static_dielectric_constant": 21.4, "mean_born_charges_e": {"Ge": 2.29, "Sb": 3.13, "Se": -1.64, "Te": -0.55}}, "run_times": ["r²SCAN+rVV10 relaxation, perturbation theory with a field and Allen–Feldman sums in our DFT code, 4 runs (99 to 101 atoms): 2,853 to 3,283 s each on 16 vCPUs (AMD EPYC).", "r²SCAN+rVV10 relaxation, perturbation theory and Allen–Feldman sums in our DFT code, 2 runs (99 to 101 atoms): 2,664 to 3,176 s each on 16 vCPUs (AMD EPYC)."]}